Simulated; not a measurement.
{"formula": "KLi2UBr6", "space_group": "C2/c", "property": "magnetic ground state among collinear orders", "method": {"name": "r²SCAN+U (U = 1 eV on uranium)", "program": "dft", "known_error": "On oxides and halides of Ce and uranium we have tested it on only two measured magnets, which are too few to give its error."}, "notes": ["The moments are spins alone, and a site's is that within a sphere whose radius is about 0.4 of its atom's shortest bond.", "The values with spin–orbit coupling rest on a further run, with no atom moved and the spins started along c. All the others leave it out. A small change in an actinide's spin doesn't show that the coupling matters little.", "The moments on uranium are the spins alone, without the orbital moment, which opposes the spin and is usually as large or larger. The real moments on uranium, and their order, may be quite different, or they may vanish.", "This is the lowest state found from ten collinear starts.", "In our tests on UO₂, CeO₂ and CeF₃, the gap in r²SCAN+U was about 1 to 3 eV too narrow (against the measured gaps in Chen and Kaltsoyannis, J. Phys. Chem. C 126, 11426, 2022; Lukens et al., Chemical Science, 2023; and Itoh et al., Journal of Luminescence, 2009).", "With spin–orbit coupling a gap in r²SCAN+U is usually too narrow, so it needn't be nearer the real one than the gap without."], "caution": "Some of these results are doubtful; see the notes after them.", "values": {"magnetic_order": "ferromagnetic", "kind_of_order_is_decided_in_this_method": false, "net_moment_μB_per_formula_unit": 3.0, "magnetisation_T": 0.096, "site_moments_μB": {"U": 2.78}, "with_spin_orbit": {"sizes_of_spin_moments_μB": {"U": 2.67}, "net_spin_moment_μB_per_formula_unit": 2.9}, "without_it_on_the_same_k_points": {"sizes_of_spin_moments_μB": {"U": 2.78}, "net_spin_moment_μB_per_formula_unit": 3.0}}, "structure": {"cell": {"a": 14.973, "b": 13.137, "c": 8.187, "beta": 114.97}, "sites": [["K", "4e", 0, 0.0929, 0.25], ["Li", "8f", 0.1984, 0.4287, 0.1227], ["U", "4e", 0, 0.728, 0.25], ["Br", "8f", 0.1064, 0.2734, 0.1392], ["Br", "8f", 0.1181, 0.1047, 0.6953], ["Br", "8f", 0.1482, 0.4273, 0.7817]], "relaxed_in": "r²SCAN+U (U = 1 eV on uranium)", "starting_structure": "a calculated one from the Alexandria database"}, "ground_state": {"method": "r²SCAN+U", "program": "dft", "energy_above_hull_meV_per_atom": 55}, "notes_on_the_results": {"notes": ["The lowest orders that were compared lie within 1 meV per magnetic atom of each other, so in this method the crystal would order only below about 10 K, if at all, unless other pairs of spins couple more strongly.", "The magnetic order is undecided, since the lowest states are too close to rank with confidence. One of them has opposed spins and no net moment, and the values are for another.", "The electrons with a U may settle in several states, and this is the lowest that a search found in this cell."]}}